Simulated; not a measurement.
{"formula": "BaBi2Ta2O9", "space_group": "I4/mmm", "property": "surface energy and band edges", "of": {"face": "(1 0 5)", "termination": "half a plane of O, with O at 0.28 Å, O at 0.55 Å and O at 0.77 Å beneath it as cut"}, "method": {"name": "r²SCAN on a slab", "program": "dft"}, "notes": ["The cut leaves half of one plane on each side, and a face that ends in a whole plane can have very different values.", "The slab is bare and stoichiometric. A learned potential (PET-OMat) chose its cut and starting positions, from which r²SCAN relaxed it, with its middle held.", "The values leave out spin–orbit coupling.", "The remaining notes are on the crystal's structure and ground state.", "A real form can lie above another if it is made at high pressure or temperature. DFT can also misrank two forms, as r²SCAN puts rutile above anatase, and hcp Co above bcc.", "With spin–orbit coupling a gap in r²SCAN is usually too narrow, so it needn't be nearer the real one than the gap without."], "caution": "Some of these results are doubtful; see the notes after them.", "values": {"surface_energy_J_per_m2": null, "ionisation_energy_eV": null, "electron_affinity_eV": null}, "structure": {"cell": {"a": 3.936, "c": 24.772}, "sites": [["Ba", "2a", 0, 0, 0], ["Bi", "4e", 0, 0, 0.2013], ["Ta", "4e", 0, 0, 0.411], ["O", "2b", 0, 0, 0.5], ["O", "4d", 0, 0.5, 0.25], ["O", "4e", 0, 0, 0.3357], ["O", "8g", 0, 0.5, 0.0816]], "relaxed_in": "r²SCAN", "starting_structure": "a calculated one from the Materials Project", "slab": {"atoms": 168, "thickness_A": 18.5, "surface_cell": {"a": 7.87, "b": 15.94, "gamma": 97.1}}}, "ground_state": {"method": "r²SCAN", "program": "dft", "energy_above_hull_meV_per_atom": 17, "magnetic_order": "none"}, "notes_on_the_results": {"notes": ["More than 3.5 Å below the face, neighbouring atoms move 0.5 Å against each other as the slab relaxes, so it may no longer be a piece of this crystal. So its figures are unreliable, and none is given as a value.", "The cut breaks 6.4 Ba–O (2.78 to 2.82 Å), 4.8 Ta–O (1.98 to 2.20 Å) and 3.2 Bi–O (2.31 Å) bonds per nm², besides 6.4 Bi–O (2.93 Å) contacts, for the two new faces together.", "The remaining notes are on the crystal's structure and ground state.", "The crystal lies 17 meV per atom above another structure of this formula, one built by analogy with a form of BaBi₂Nb₂O₉, in space group Cmc2_1.", "Without spin–orbit coupling, a wide gap in r²SCAN of an oxide of Bi is typically within about 10% of the measured edge of absorption."], "on_the_method": {"known_error": "None applies, since it gives no value."}}, "run_times": {"this_property": ["The learned potential PET-OMat, first guess at the structure, which DFT may not use (14 atoms): 9 s on 4 vCPUs (Intel Xeon).", "The learned potential PET-OMat, screening and relaxations of candidate slabs, 3 runs (at most 128 atoms): from 58 s (1 face) to 17 min (13 faces) on 16 vCPUs, summing to 22 min.", "r²SCAN single point, 8 runs: from 14 s (84 atoms, 2 k-points, cell with vacuum) to 3.1 min (70 atoms, 70 k-points, cell with vacuum) on 16 vCPUs (AMD EPYC), summing to 8.3 min.", "r²SCAN single point, 8 runs: from 13 s (14 atoms, 84 k-points) to 52 s (28 atoms, 36 k-points, cell with vacuum) on 4 vCPUs, summing to 3.8 min.", "r²SCAN relaxation in a fixed cell, 4 runs (cell with vacuum): from 12 s (28 atoms, 25 k-points, 6 steps) to 4.5 min (168 atoms, 6 k-points, 12 steps) on 16 vCPUs, summing to 8.4 min.", "r²SCAN relaxation in a fixed cell (14 atoms, 25 k-points, cell with vacuum, 6 steps): 19 s on 4 vCPUs (Intel Xeon).", "r²SCAN relaxation in a fixed cell (112 atoms, 6 k-points, cell with vacuum, 7 steps): 7 s on one H100 GPU.", "r²SCAN single point with band energies, 3 runs (cell with vacuum): from 16 s (28 atoms, 36 k-points, bands at 23 k-points) to 6.2 min (168 atoms, 6 k-points, bands at 17 k-points) on 16 vCPUs, summing to 8.4 min.", "r²SCAN single point with band energies (14 atoms, 49 k-points, bands at 1 k-point): 8 s on 4 vCPUs (Intel Xeon).", "HSE06 single point with band energies (14 atoms, 49 k-points, bands at 4 k-points): 12 s on 16 vCPUs (AMD EPYC).", "HSE06 single point, 2 runs (cell with vacuum): 18 s (14 atoms, 16 k-points) and 70 s (84 atoms, 2 k-points) on 16 vCPUs (AMD EPYC).", "Together these used 13 vCPU-hours and 7 s of an H100.", "These runs were for 4 cuts of its faces together."]}}